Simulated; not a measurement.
{"formula": "Hf2TiInN", "space_group": "P4/mmm", "property": "electric field gradients and quadrupole couplings", "method": {"name": "r²SCAN", "program": "dft", "known_error": "In our tests on 74 crystals, none a known magnet or with a U, 83 quadrupole couplings lay typically 10% from the measured ones, but small ones can be far off, and in four salts with nearly degenerate d orbitals Fe's Mössbauer splittings were mostly 1.6 to 3 times too large."}, "notes": ["The gradients are for atoms at rest. Vzz is the tensor's principal value of largest size. A coupling is the size of eQVzz/h, for the isotope's tabulated quadrupole moment Q (Stone, IAEA, INDC(NDS)-0833, 2021).", "Spin–orbit coupling is left out, which can move the gradients at and beside Hf and In. In our tests it moved some heavy elements' by next to nothing, and Bi's in Bi₂Se₃ by over half.", "The gradients are those of the magnetic state, whose order, uneven filling of the orbitals or slight distortion can give a site a gradient or an asymmetry that the structure's symmetry forbids. Where it makes a site's atoms differ, the largest is given. An NQR line leaves out the hyperfine field of that order, which would split it.", "The remaining notes are on the crystal's structure and ground state.", "r²SCAN can give a metal moments that are too large, or that the real one lacks, and can choose the wrong order."], "caution": "Some of these results are doubtful; see the notes after them.", "values": {"sites": {"Hf": {"Vzz_1e21_V_per_m2": -31.0, "asymmetry": 0.0, "isotope": "177Hf", "quadrupole_coupling_size_MHz": 2524, "highest_NQR_line_MHz": 541}, "Ti": {"Vzz_1e21_V_per_m2": -9.17, "asymmetry": 0.0, "isotope": "49Ti", "quadrupole_coupling_size_MHz": 54.8, "highest_NQR_line_MHz": 11.7}, "In": {"Vzz_1e21_V_per_m2": -2.3, "asymmetry": 0.0, "Vzz_axis": "along c", "isotope": "115In", "quadrupole_coupling_size_MHz": 42.9, "highest_NQR_line_MHz": 7.14}, "N": {"Vzz_1e21_V_per_m2": -2.1, "asymmetry": 0.0, "isotope": "14N", "quadrupole_coupling_size_MHz": 1.04, "highest_NQR_line_MHz": 0.78}}}, "structure": {"cell": {"a": 4.513, "c": 4.092}, "sites": [["Hf", "2e", 0, 0.5, 0.5], ["Ti", "1a", 0, 0, 0], ["In", "1c", 0.5, 0.5, 0], ["N", "1b", 0, 0, 0.5]], "relaxed_in": "r²SCAN", "starting_structure": "a calculated one from the Alexandria database"}, "ground_state": {"method": "r²SCAN", "program": "dft", "energy_above_hull_meV_per_atom": 75, "magnetic_order": "antiferromagnetic"}, "notes_on_the_results": {"notes": ["By Löwdin's projections, In's p orbital along the axis of Vzz holds 0.88 electrons, and the two across it 0.90 each on average. These counts move charge from anions to cations, so they compare only between sites with like neighbours, and to about 0.03 electron. In our tests an imbalance of under 0.2 electron followed the gradient poorly.", "At Hf, Ti and N, a coarser mesh of k-points may change the gradient by up to a quarter, or by 0.04 × 10²¹ V/m² where it is small."]}, "run_times": {"this_property": ["r²SCAN single point with electric field gradients, 2 runs (10 atoms, spin-polarised): 31 s (1,152 k-points) and 71 s (2,268 k-points) on 16 vCPUs.", "r²SCAN single point (10 atoms, 512 k-points, spin-polarised): 32 s on 4 vCPUs (AMD EPYC).", "Together these used 29 vCPU-minutes."]}}